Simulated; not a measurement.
{"series": "Interstitial Co at the 30° Shockley partial in diamond-cubic elements", "what_changes": "the host", "about": "These values are gathered from the members' own records, and the series may have further members that aren't given here. A pair of members is compared in the methods that have both. The methods disagree on it if two put it in opposite orders, each by more than any stated margin, and it's otherwise too close to tell if one is within that margin. Signs are counted likewise. A percentage is null where the mean size is within the margin. Agreement between methods doesn't show that they're right.", "quantities": [{"quantity": "the binding energy at the best place found, with the Fermi level at mid-gap unless a note says otherwise, in eV (positive for attraction)", "methods_and_checks": ["Plane-wave PAW DFT, on periodic arrays of dislocations 1 to 4 nm apart. r²SCAN relaxed the structures, and the other methods are single points. This kind of calculation missed its small check against measurements. In Si, r²SCAN binds neutral O 44% and neutral B 90% more strongly than measured, and neutral Au 53% more weakly, though measurements average over sites. A weaker check of sites, mostly against images of nitride alloys, passed with 9 of 10: in eight cases in GaN, AlN and diamond (four from one experiment) r²SCAN puts the solute on the observed side of the core, as its size alone would, and in GaN it picks the dislocation that gathers more Al, but not the one that gathers more Mg. Binding energies in other hosts, and the charge levels, are unchecked."], "members": [{"member": "Si", "note": "Its charge is +1 at the core and +1 in the perfect crystal. Its record lists doubts.", "r²SCAN": 0.14, "HSE06": 0.1, "dielectric-dependent r²SCAN hybrid": 0.12}, {"member": "Ge", "note": "Its charge is +1 at the core and +1 in the perfect crystal. Its record lists doubts.", "r²SCAN": 0.45, "HSE06": 0.23, "dielectric-dependent r²SCAN hybrid": 0.4}], "agreement": {"margin": 0.03, "all methods": {"on_each_member's_sign": {"agree": 2, "disagree": 0}, "on_each_pair's_order": {"agree": 1, "disagree": 0}}, "HSE06 against r²SCAN": {"on_each_member's_sign": {"agree": 2, "disagree": 0}, "on_each_pair's_order": {"agree": 1, "disagree": 0}, "mean_difference": -0.13, "mean_absolute_difference_as_percent_of_the_mean_size": 44.1, "mean_absolute_difference_in_changes_between_members_as_percent_of_their_mean_size": 58.1}, "dielectric-dependent r²SCAN hybrid against r²SCAN": {"on_each_member's_sign": {"agree": 2, "disagree": 0}, "on_each_pair's_order": {"agree": 1, "disagree": 0}, "mean_difference": -0.035, "mean_absolute_difference_as_percent_of_the_mean_size": 11.9, "mean_absolute_difference_in_changes_between_members_as_percent_of_their_mean_size": 9.7}}}]}